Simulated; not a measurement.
{"formula": "NaVF4", "space_group": "P2_1/c", "property": "electronic permittivity and Born charges", "method": {"name": "HSE06 perturbation theory, with the ions held, on the structure from r²SCAN+U (U = 1 eV on V), in its magnetic order", "program": "dft", "known_error": "In our tests of HSE06 on 15 magnetic insulators, beside four in which it gave no value or didn't finish, the electronic permittivity was typically 6% from the measured one, and no crystal's mean error was much over 10%, except in two compounds of Eu, whose values were 20 and 51% too high."}, "notes": ["The indices and the reflectance, at normal incidence, hold well below the gap and above the vibrations, and the polarisability is by Clausius and Mossotti's relation. A single permittivity is a mean over directions, and the single index and the reflectance follow from the mean electronic permittivity. The principal indices are listed lowest first, and the birefringence is their spread.", "Tensors have x along a and y in the plane of a and b, and a Born tensor is that of the atom at its site's listed position, with a row for each direction of the field. An element's sites are numbered in the structure's order.", "The structure's stability wasn't tested in HSE06.", "The remaining notes are on the crystal's structure and ground state.", "In our tests on five chlorides and bromides, the gap in r²SCAN with a U was up to 1.5 eV too narrow. We have tested no fluoride, whose gap may be several eV too narrow.", "r²SCAN+U can choose the wrong magnetic order, or give one to a crystal that really has none."], "values": {"electronic_permittivity": 2.14, "refractive_index": 1.46, "principal_refractive_indices": [1.45, 1.464, 1.478], "birefringence": 0.027, "reflectance_below_the_gap": 0.035, "electronic_polarisability_Å3_per_formula_unit": 5.06, "electronic_permittivity_tensor": [[2.14, 0, 0.01], [0, 2.18, 0], [0.01, 0, 2.11]], "born_charges_e": [{"site": "Na", "mean": 1.13, "tensor": [[1.16, 0.04, 0.01], [-0.04, 1.15, 0.03], [0.01, 0, 1.06]]}, {"site": "V", "mean": 3.29, "tensor": [[3.24, -0.07, 0.1], [0.2, 3.47, -0.24], [0.1, 0.09, 3.15]]}, {"site": "F1", "mean": -1.09, "tensor": [[-1.47, -0.4, -0.07], [-0.44, -1.05, 0.02], [-0.06, 0.02, -0.73]]}, {"site": "F2", "mean": -1.06, "tensor": [[-0.96, 0.38, -0.14], [0.41, -1.38, 0.27], [-0.16, 0.26, -0.84]]}, {"site": "F3", "mean": -1.1, "tensor": [[-0.61, -0.03, 0.28], [-0.02, -0.7, -0.06], [0.28, 0.02, -1.98]]}, {"site": "F4", "mean": -1.17, "tensor": [[-1.36, -0.72, -0.18], [-0.75, -1.48, -0.23], [-0.17, -0.23, -0.66]]}]}, "structure": {"cell": {"a": 7.833, "b": 5.286, "c": 7.55, "beta": 100.89}, "sites": [["Na", "4e", 0.1418, 0.2162, 0.3837], ["V", "4e", 0.3281, 0.7421, 0.1978], ["F", "4e", 0.1251, 0.5457, 0.1888], ["F", "4e", 0.1935, 0.0247, 0.1178], ["F", "4e", 0.3271, 0.6275, 0.9464], ["F", "4e", 0.4569, 0.0665, 0.7967]], "relaxed_in": "r²SCAN+U (U = 1 eV on V)", "starting_structure": "a calculated one from the Materials Project"}, "ground_state": {"method": "r²SCAN+U", "program": "dft", "energy_above_hull_meV_per_atom": 0, "magnetic_order": "antiferromagnetic"}, "run_times": {"this_property": ["HSE06 single point (24 atoms, 18 k-points, spin-polarised): 11 min on 16 vCPUs (Intel Xeon).", "HSE06 DFPT permittivity and Born charges with their ground state (24 atoms, 18 k-points, spin-polarised): 63 min on 16 vCPUs (AMD EPYC).", "Together these used 20 vCPU-hours."]}}